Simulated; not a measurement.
{"series": "Capture at the levels of Cr_Ge in germanium", "what_changes": "the charge", "about": "These values are gathered from the members' own records, and the series may have further members that aren't given here. A pair of members is compared in the methods that have both. The methods disagree on it if two put it in opposite orders, each by more than any stated margin, and it's otherwise too close to tell if one is within that margin. Signs are counted likewise. A percentage is null where the mean size is within the margin. Agreement between methods doesn't show that they're right.", "quantities": [{"quantity": "the level above the valence band, in eV", "methods_and_checks": ["DFT, in supercells of 120 to 224 sites, with the screened hybrid HSE06, r²SCAN with 1/ε∞ of exact exchange (DD-r²SCAN), the middle-range hybrid HISS and plain r²SCAN. Each has its own band edges and its own curves, along the line between the two charges' minima. A small v is a vacancy. HSE06's levels passed their lab check, missing 55 measured ones, mostly in Si, Ge and GaN, by 0.13 eV on average (10% of the gap), while HISS's and r²SCAN's failed it. HSE06's differences within a host missed by 0.14 eV, nearly their own mean size, its only three in oxides were about 0.4 eV too shallow, and no gate oxide or silicon nitride was checked."], "members": [{"member": "(0/-1)", "note": "Its own record has further notes.", "HSE06": 0.36, "DD-r²SCAN": 0.39, "HISS": 0.45, "r²SCAN": 0.32}, {"member": "(-1/-2)", "note": "Its own record has further notes. It's outside the gap in DD-r²SCAN and r²SCAN.", "HSE06": 0.76, "DD-r²SCAN": 0.78, "HISS": 0.83, "r²SCAN": 0.67}], "agreement": {"margin": 0.03, "all methods": {"on_each_member's_sign": {"disagree": 0}, "on_each_pair's_order": {"disagree": 0}}, "DD-r²SCAN against HSE06": {"on_each_member's_sign": {"disagree": 0}, "on_each_pair's_order": {"disagree": 0}, "mean_difference": 0.025, "mean_absolute_difference_as_percent_of_the_mean_size": 4.5, "mean_absolute_difference_in_changes_between_members_as_percent_of_their_mean_size": 2.5}, "HISS against HSE06": {"on_each_member's_sign": {"disagree": 0}, "on_each_pair's_order": {"disagree": 0}, "mean_difference": 0.08, "mean_absolute_difference_as_percent_of_the_mean_size": 14.3, "mean_absolute_difference_in_changes_between_members_as_percent_of_their_mean_size": 5.0}, "r²SCAN against HSE06": {"on_each_member's_sign": {"disagree": 0}, "on_each_pair's_order": {"disagree": 0}, "mean_difference": -0.065, "mean_absolute_difference_as_percent_of_the_mean_size": 11.6, "mean_absolute_difference_in_changes_between_members_as_percent_of_their_mean_size": 12.5}}}, {"quantity": "the mean of the two charges' relaxation energies, in eV", "methods_and_checks": ["DFT, in supercells of 120 to 224 sites, with the screened hybrid HSE06, r²SCAN with 1/ε∞ of exact exchange (DD-r²SCAN), the middle-range hybrid HISS and plain r²SCAN. Each has its own band edges and its own curves, along the line between the two charges' minima. A small v is a vacancy. These missed their lab check: 20 in HSE06, mostly in GaN, were too large by 0.17 eV on average (53% of their mean), as an offset and not a factor, though changes within a host were good to 28%."], "members": [{"member": "(0/-1)", "note": "Its own record has further notes."}, {"member": "(-1/-2)", "note": "Its own record has further notes."}]}, {"quantity": "the classical barrier to capturing an electron, in eV, where the level is in the gap and the curves give one under 2.5", "methods_and_checks": ["DFT, in supercells of 120 to 224 sites, with the screened hybrid HSE06, r²SCAN with 1/ε∞ of exact exchange (DD-r²SCAN), the middle-range hybrid HISS and plain r²SCAN. Each has its own band edges and its own curves, along the line between the two charges' minima. A small v is a vacancy. These missed their lab check: half of 16 in HSE06 were 0.12 to 2.3 eV where the measured activation energy is under 0.09, so a high one doesn't show that the real capture is slow."], "members": [{"member": "(0/-1)", "note": "Its own record has further notes. HSE06's, DD-r²SCAN's, HISS's and r²SCAN's rest on an extended curve.", "r²SCAN": 0.0}, {"member": "(-1/-2)", "note": "Its own record has further notes.", "HSE06": 0.01}]}, {"quantity": "the classical barrier to capturing a hole, in eV, where the level is in the gap and the curves give one under 2.5", "methods_and_checks": ["DFT, in supercells of 120 to 224 sites, with the screened hybrid HSE06, r²SCAN with 1/ε∞ of exact exchange (DD-r²SCAN), the middle-range hybrid HISS and plain r²SCAN. Each has its own band edges and its own curves, along the line between the two charges' minima. A small v is a vacancy. These missed their lab check: half of 16 in HSE06 were 0.12 to 2.3 eV where the measured activation energy is under 0.09, so a high one doesn't show that the real capture is slow."], "members": [{"member": "(0/-1)", "note": "Its own record has further notes. HSE06's, DD-r²SCAN's, HISS's and r²SCAN's rest on an extended curve."}, {"member": "(-1/-2)", "note": "Its own record has further notes. HSE06's and HISS's rest on an extended curve."}]}]}